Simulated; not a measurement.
{"material": "amorphous Al₀.₉Ge₀.₁O₁.₅₅ on Ge", "family": "amorphous insulators on silicon, germanium and other cubic channels", "design": {"channel": "Ge", "host": "Al", "guest": "Ge", "share": 0.1, "nitrogen": 0}, "what": "one periodic stack of amorphous Al₀.₉Ge₀.₁O₁.₅₅ and Ge(001), with two interfaces", "formula": "Al54Ge94O109", "method": "A stack is periodic, with two abrupt interfaces on Ge(001), and has no native oxide, interlayer, hydrogen or fixed charge. The insulator has just enough extra anions to take the electrons of the faces' cut bonds. The insulator was melted and quenched between the faces by the learned potential PET-MAD, with every mass set to 25 u, under restraints that keep the channel whole, its back bonds free of anions, the anions apart and the film unpolarised. Then r²SCAN relaxed it for up to about eight steps at one k-point, with the channel's inner planes held, and lined up the two sides by the potentials at their atoms. The insulator's edges are medians over 6 cells of the glass alone, which PET-MAD quenched and r²SCAN relaxed. They are from PBE0 with 1/ε∞ of exact exchange, in one snapshot of PET-MAD's zero-point and 300 K vibrations. The channel's edges are HSE06's at r²SCAN's lattice, with the valence edge raised as spin–orbit coupling raises r²SCAN's. The code is our DFT code, but for the channel's lattice and spin–orbit shift and the glass's ε∞, which are VASP's.", "check_against_measurements": {"summary": "This method failed its check, against internal photoemission from one group on 12 channels and photoemission from seven groups on silicon. Between channels, a change in the insulator's conduction edge over the channel's valence edge was 0.68 eV off (root mean square), where 0.5 was allowed and predicting no change gives 0.70. A change of insulator was 0.69 eV off for electrons, against 0.64, and 0.87 for holes, against 0.92. Without silica, both were about twice as far off as predicting no change. Against internal photoemission, the conduction edges of insulators other than silica lay 0.5 eV too low on silicon, on average, and 0.5 eV too high on germanium. Barriers for holes were 0.7 eV too high on average, and Al₂O₃'s and HfO₂'s on silicon 0.9 to 2.3 eV too high. Nine of the alloy channels weren't compared, SiGe among them. The channel's gap, which the barrier for electrons subtracts, is unchecked, as are the density, the permittivity and the bonds.", "properties": {}}, "caveats": ["The potential feels no long-range field, and it sets where the ions near the interface end up, and so the interface's dipole. Melting eight pairs again in r²SCAN moved their mean barriers by up to 0.7 eV, and the standard errors leave that out.", "A stack has a gap if r²SCAN gives it over 0.3 eV at its one k-point. The others are averaged in, and the mean is unsound if they are the majority.", "By our own rule, a cell is partly crystallised if its cations' strongest Bragg peak is over half a perfect crystal's. Glassy ones have 0.15 to 0.4 of it, and some lie between.", "The hybrid's gaps of these glasses can miss those of real films by about 2 eV either way. Silica's is 9.9 eV against a measured 8.9 (Afanas'ev and Stesmans, 2000)."], "against_photoemission": "This very pair wasn't compared. In the check's Al₂O₃ on Ge, the insulator's conduction edge over the channel's valence edge is 0.58 eV above one group's measured value, and the barrier for holes is 0.48 eV above what follows from that group's gap of the insulator. This design may miss by another amount.", "this_stack": {"electron_barrier_ev": 1.844, "hole_barrier_ev": 4.548, "r2scan_gap_at_one_k_point_ev": 0.639}, "mean_of_all_stacks": {"electron_barrier_ev": 2.369, "hole_barrier_ev": 4.023, "percent_with_a_gap": 90.0}, "partly_crystallised": false, "strongest_bragg_peak_of_the_cations": 0.218, "mean_atom_of_the_channel_faces": {"bonds_to_insulator_anions": 2.125, "bonds_to_insulator_cations": 0.062, "bonds_along_the_face": 0.0, "share_with_under_four_bonds": 0.0}, "largest_force_left_ev_angstrom": 0.101, "quench_ps": 13.8, "structure_from_learned_potential": {"lattice_angstrom": [[11.361, 0.0, 0.0], [0.0, 11.361, 0.0], [0.0, 0.0, 32.065]], "sites_fractional": [["Ge", 0.0107, 0.9431, 0.4514], ["Ge", 0.2577, 0.2686, 0.4477], ["Ge", 0.977, 0.4935, 0.4505], ["Ge", 0.2744, 0.7512, 0.4395], ["Ge", 0.4681, 0.979, 0.4448], ["Ge", 0.7892, 0.2678, 0.4423], ["Ge", 0.4938, 0.4492, 0.4466], ["Ge", 0.7769, 0.7505, 0.4465], ["Ge", 0.1238, 0.3852, 0.4042], ["Ge", 0.3647, 0.1255, 0.4009], ["Ge", 0.1283, 0.856, 0.3958], ["Ge", 0.394, 0.608, 0.4018], ["Ge", 0.6331, 0.3585, 0.3976], ["Ge", 0.9017, 0.1118, 0.4063], ["Ge", 0.6247, 0.8681, 0.4052], ["Ge", 0.8741, 0.6149, 0.3972], ["Ge", 0.005, 0.2503, 0.3579], ["Ge", 0.2462, 0.9982, 0.3553], ["Ge", 0.995, 0.7424, 0.3532], ["Ge", 0.2507, 0.5021, 0.357], ["Ge", 0.4969, 0.2427, 0.3552], ["Ge", 0.7534, 0.001, 0.3601], ["Ge", 0.5046, 0.7477, 0.3567], ["Ge", 0.7441, 0.4969, 0.354], ["Ge", 0.125, 0.125, 0.31], ["Ge", 0.375, 0.375, 0.31], ["Ge", 0.125, 0.625, 0.31], ["Ge", 0.375, 0.875, 0.31], ["Ge", 0.625, 0.125, 0.31], ["Ge", 0.875, 0.375, 0.31], ["Ge", 0.625, 0.625, 0.31], ["Ge", 0.875, 0.875, 0.31], ["Ge", 0.0, 0.0, 0.2657], ["Ge", 0.25, 0.25, 0.2657], ["Ge", 0.0, 0.5, 0.2657], ["Ge", 0.25, 0.75, 0.2657], ["Ge", 0.5, 0.0, 0.2657], ["Ge", 0.75, 0.25, 0.2657], ["Ge", 0.5, 0.5, 0.2657], ["Ge", 0.75, 0.75, 0.2657], ["Ge", 0.125, 0.375, 0.2214], ["Ge", 0.375, 0.125, 0.2214], ["Ge", 0.125, 0.875, 0.2214], ["Ge", 0.375, 0.625, 0.2214], ["Ge", 0.625, 0.375, 0.2214], ["Ge", 0.875, 0.125, 0.2214], ["Ge", 0.625, 0.875, 0.2214], ["Ge", 0.875, 0.625, 0.2214], ["Ge", 0.0, 0.25, 0.1772], ["Ge", 0.25, 0.0, 0.1772], ["Ge", 0.0, 0.75, 0.1772], ["Ge", 0.25, 0.5, 0.1772], ["Ge", 0.5, 0.25, 0.1772], ["Ge", 0.75, 0.0, 0.1772], ["Ge", 0.5, 0.75, 0.1772], ["Ge", 0.75, 0.5, 0.1772], ["Ge", 0.125, 0.125, 0.1329], ["Ge", 0.375, 0.375, 0.1329], ["Ge", 0.125, 0.625, 0.1329], ["Ge", 0.375, 0.875, 0.1329], ["Ge", 0.625, 0.125, 0.1329], ["Ge", 0.875, 0.375, 0.1329], ["Ge", 0.625, 0.625, 0.1329], ["Ge", 0.875, 0.875, 0.1329], ["Ge", 0.9915, 0.007, 0.0879], ["Ge", 0.2522, 0.2524, 0.0902], ["Ge", 0.9989, 0.4999, 0.0867], ["Ge", 0.25, 0.7518, 0.0903], ["Ge", 0.4997, 0.0039, 0.086], ["Ge", 0.7475, 0.256, 0.0868], ["Ge", 0.4967, 0.5022, 0.0881], ["Ge", 0.7547, 0.7551, 0.0873], ["Ge", 0.1337, 0.3776, 0.0444], ["Ge", 0.3553, 0.1182, 0.0432], ["Ge", 0.1137, 0.8685, 0.0502], ["Ge", 0.3815, 0.6418, 0.0457], ["Ge", 0.6163, 0.3755, 0.0423], ["Ge", 0.8771, 0.1407, 0.0401], ["Ge", 0.6446, 0.8945, 0.0422], ["Ge", 0.875, 0.6274, 0.0419], ["Ge", 0.0525, 0.216, 0.9995], ["Ge", 0.2205, 0.978, 0.9972], ["Ge", 0.0159, 0.7414, 0.9985], ["Ge", 0.2564, 0.5194, 0.0017], ["Ge", 0.4616, 0.2684, 0.9995], ["Ge", 0.7425, 0.0468, 0.9898], ["Ge", 0.5333, 0.7501, 0.0041], ["Ge", 0.7235, 0.5253, 0.0017], ["Al", 0.6351, 0.181, 0.6782], ["O", 0.6964, 0.6417, 0.8018], ["Al", 0.2933, 0.9268, 0.7866], ["O", 0.0584, 0.0534, 0.8093], ["Al", 0.5431, 0.2763, 0.8052], ["O", 0.1677, 0.7904, 0.5554], ["O", 0.2996, 0.2941, 0.553], ["O", 0.6932, 0.243, 0.8118], ["Al", 0.1658, 0.6314, 0.5336], ["O", 0.1423, 0.0919, 0.6637], ["O", 0.08, 0.0467, 0.9798], ["O", 0.8546, 0.4359, 0.8276], ["O", 0.1153, 0.2827, 0.9564], ["O", 0.7178, 0.2016, 0.4835], ["O", 0.9123, 0.8303, 0.7526], ["O", 0.8167, 0.0508, 0.7766], ["O", 0.4821, 0.4075, 0.5953], ["O", 0.7454, 0.6694, 0.4946], ["O", 0.6855, 0.5221, 0.8708], ["O", 0.6594, 0.0499, 0.8707], ["Al", 0.3988, 0.4264, 0.9327], ["Al", 0.1836, 0.5453, 0.7609], ["Al", 0.2095, 0.1673, 0.5396], ["O", 0.0412, 0.1149, 0.9021], ["Al", 0.9883, 0.987, 0.9356], ["O", 0.4242, 0.7135, 0.6141], ["O", 0.3194, 0.7772, 0.6946], ["Al", 0.5355, 0.426, 0.6485], ["O", 0.0228, 0.3057, 0.6656], ["O", 0.5189, 0.0361, 0.4918], ["O", 0.1947, 0.9377, 0.7396], ["O", 0.7912, 0.9311, 0.6908], ["O", 0.853, 0.1273, 0.8536], ["Al", 0.9366, 0.4226, 0.7764], ["O", 0.5744, 0.4846, 0.4904], ["O", 0.8753, 0.8093, 0.5464], ["O", 0.9239, 0.5883, 0.7865], ["O", 0.1799, 0.1872, 0.7449], ["O", 0.4632, 0.2152, 0.764], ["Al", 0.6421, 0.5795, 0.5245], ["Al", 0.1346, 0.2483, 0.6332], ["Al", 0.1683, 0.7986, 0.7088], ["O", 0.5195, 0.279, 0.6687], ["O", 0.4005, 0.1459, 0.6066], ["Ge", 0.8875, 0.8087, 0.6972], ["Al", 0.8772, 0.6387, 0.5303], ["O", 0.1345, 0.1479, 0.5897], ["O", 0.5145, 0.6909, 0.7607], ["O", 0.5845, 0.0363, 0.798], ["O", 0.3822, 0.3525, 0.4669], ["O", 0.271, 0.3005, 0.661], ["Al", 0.9889, 0.0486, 0.8561], ["Ge", 0.0209, 0.8059, 0.571], ["O", 0.6275, 0.8269, 0.5397], ["Al", 0.3249, 0.185, 0.8351], ["Al", 0.2801, 0.4555, 0.6786], ["Ge", 0.2159, 0.0758, 0.7114], ["Ge", 0.7458, 0.8888, 0.5638], ["O", 0.7713, 0.5407, 0.5574], ["O", 0.0083, 0.648, 0.5661], ["Al", 0.4572, 0.7974, 0.7244], ["O", 0.1286, 0.643, 0.9802], ["O", 0.6191, 0.0687, 0.7155], ["Al", 0.038, 0.4553, 0.6445], ["O", 0.212, 0.5641, 0.8174], ["O", 0.2637, 0.188, 0.8866], ["Al", 0.2192, 0.3246, 0.7608], ["O", 0.658, 0.4974, 0.7236], ["O", 0.5401, 0.4388, 0.8075], ["O", 0.5456, 0.4482, 0.917], ["O", 0.6544, 0.1388, 0.9582], ["O", 0.1405, 0.4843, 0.5164], ["O", 0.4749, 0.1987, 0.8493], ["O", 0.3829, 0.408, 0.9911], ["Al", 0.3871, 0.1963, 0.6584], ["O", 0.2872, 0.7995, 0.8209], ["Al", 0.7212, 0.0859, 0.8185], ["O", 0.4334, 0.258, 0.9429], ["O", 0.7577, 0.2886, 0.8937], ["O", 0.2904, 0.4508, 0.7357], ["Al", 0.1752, 0.7029, 0.8396], ["Al", 0.9613, 0.1245, 0.7765], ["O", 0.2474, 0.8431, 0.965], ["O", 0.9686, 0.6083, 0.4871], ["Al", 0.1458, 0.006, 0.6162], ["O", 0.3867, 0.8576, 0.546], ["O", 0.7683, 0.2958, 0.5985], ["Ge", 0.9884, 0.7226, 0.7774], ["O", 0.3243, 0.0393, 0.9591], ["O", 0.4094, 0.5133, 0.6572], ["O", 0.8903, 0.4932, 0.6404], ["O", 0.0209, 0.9254, 0.6036], ["Al", 0.7826, 0.5209, 0.6894], ["O", 0.3449, 0.7671, 0.9051], ["O", 0.131, 0.6903, 0.7493], ["O", 0.531, 0.8489, 0.6804], ["O", 0.9824, 0.8195, 0.9501], ["Al", 0.3973, 0.834, 0.6454], ["O", 0.1457, 0.5263, 0.6741], ["Al", 0.5014, 0.0673, 0.7522], ["Al", 0.8237, 0.2839, 0.8388], ["Al", 0.1246, 0.2455, 0.9037], ["O", 0.1137, 0.3744, 0.8755], ["O", 0.3676, 0.0884, 0.698], ["Al", 0.7798, 0.4476, 0.6038], ["O", 0.6268, 0.6383, 0.9834], ["O", 0.101, 0.9366, 0.4956], ["O", 0.8818, 0.415, 0.7233], ["O", 0.5015, 0.8437, 0.963], ["O", 0.0927, 0.4214, 0.7671], ["O", 0.2991, 0.5551, 0.9472], ["Al", 0.6995, 0.4228, 0.9138], ["Al", 0.5019, 0.7797, 0.5685], ["O", 0.2309, 0.717, 0.4907], ["O", 0.3435, 0.8866, 0.4622], ["O", 0.3323, 0.0417, 0.8176], ["O", 0.4848, 0.6448, 0.8449], ["Al", 0.2322, 0.429, 0.8488], ["O", 0.7346, 0.046, 0.5521], ["Al", 0.2508, 0.8811, 0.5161], ["O", 0.1763, 0.2055, 0.4885], ["O", 0.8695, 0.6761, 0.8721], ["Al", 0.6348, 0.9314, 0.6473], ["O", 0.2756, 0.0309, 0.5425], ["O", 0.6539, 0.0902, 0.6343], ["O", 0.8767, 0.8638, 0.4629], ["Al", 0.3812, 0.8974, 0.9364], ["O", 0.5276, 0.6237, 0.5576], ["O", 0.5236, 0.8576, 0.8389], ["Al", 0.4435, 0.2703, 0.573], ["Al", 0.6979, 0.1669, 0.5885], ["O", 0.8234, 0.6725, 0.6939], ["Al", 0.417, 0.5663, 0.5952], ["Al", 0.983, 0.7648, 0.89], ["Al", 0.5741, 0.7353, 0.8106], ["O", 0.4247, 0.9201, 0.7558], ["O", 0.5729, 0.2006, 0.5547], ["O", 0.3652, 0.4475, 0.8769], ["O", 0.2833, 0.933, 0.624], ["O", 0.6763, 0.4838, 0.6445], ["O", 0.9303, 0.269, 0.7938], ["O", 0.2771, 0.5573, 0.5718], ["O", 0.5062, 0.9199, 0.6089], ["Al", 0.3766, 0.1323, 0.9184], ["O", 0.7418, 0.8615, 0.6165], ["O", 0.038, 0.8169, 0.6815], ["Al", 0.4059, 0.7726, 0.8573], ["O", 0.7731, 0.2131, 0.6946], ["O", 0.1175, 0.3846, 0.6024], ["O", 0.1289, 0.6989, 0.8927], ["Al", 0.5154, 0.0234, 0.8487], ["O", 0.7809, 0.4608, 0.957], ["Al", 0.227, 0.6985, 0.9375], ["Al", 0.5188, 0.4996, 0.8617], ["Al", 0.2071, 0.4219, 0.5589], ["Ge", 0.8015, 0.5786, 0.8389], ["Al", 0.9134, 0.2722, 0.7012], ["Al", 0.7924, 0.0639, 0.7217], ["Al", 0.5963, 0.5437, 0.7679], ["Al", 0.3819, 0.9871, 0.5814], ["O", 0.9734, 0.9172, 0.884], ["O", 0.4318, 0.9998, 0.8959], ["O", 0.8724, 0.384, 0.4663], ["O", 0.2711, 0.3153, 0.8119], ["O", 0.9509, 0.1295, 0.7222], ["O", 0.045, 0.7702, 0.8244], ["Al", 0.6317, 0.1142, 0.5128], ["O", 0.8395, 0.0364, 0.9429], ["Al", 0.7391, 0.1323, 0.908]]}, "structure_after_r2scan": {"lattice_angstrom": [[11.361, 0.0, 0.0], [0.0, 11.361, 0.0], [0.0, 0.0, 32.065]], "sites_fractional": [["Ge", 0.0094, 0.9434, 0.4486], ["Ge", 0.2591, 0.2657, 0.445], ["Ge", 0.9747, 0.4919, 0.4467], ["Ge", 0.2732, 0.7486, 0.4362], ["Ge", 0.4669, 0.9746, 0.4416], ["Ge", 0.7888, 0.2647, 0.4403], ["Ge", 0.4938, 0.4475, 0.4439], ["Ge", 0.7757, 0.7515, 0.4438], ["Ge", 0.1251, 0.3845, 0.4036], ["Ge", 0.3645, 0.1224, 0.3995], ["Ge", 0.1267, 0.8536, 0.3943], ["Ge", 0.3948, 0.6068, 0.4005], ["Ge", 0.6332, 0.3557, 0.3964], ["Ge", 0.9029, 0.112, 0.4051], ["Ge", 0.6237, 0.8663, 0.4036], ["Ge", 0.872, 0.6149, 0.3957], ["Ge", 0.0057, 0.2506, 0.3569], ["Ge", 0.245, 0.9963, 0.3539], ["Ge", 0.9933, 0.7409, 0.3517], ["Ge", 0.2503, 0.5015, 0.3559], ["Ge", 0.4957, 0.2415, 0.3539], ["Ge", 0.7543, 0.0013, 0.3591], ["Ge", 0.504, 0.7467, 0.3552], ["Ge", 0.7425, 0.4956, 0.3529], ["Ge", 0.125, 0.125, 0.31], ["Ge", 0.375, 0.375, 0.31], ["Ge", 0.125, 0.625, 0.31], ["Ge", 0.375, 0.875, 0.31], ["Ge", 0.625, 0.125, 0.31], ["Ge", 0.875, 0.375, 0.31], ["Ge", 0.625, 0.625, 0.31], ["Ge", 0.875, 0.875, 0.31], ["Ge", 0.0, 0.0, 0.2657], ["Ge", 0.25, 0.25, 0.2657], ["Ge", 0.0, 0.5, 0.2657], ["Ge", 0.25, 0.75, 0.2657], ["Ge", 0.5, 0.0, 0.2657], ["Ge", 0.75, 0.25, 0.2657], ["Ge", 0.5, 0.5, 0.2657], ["Ge", 0.75, 0.75, 0.2657], ["Ge", 0.125, 0.375, 0.2214], ["Ge", 0.375, 0.125, 0.2214], ["Ge", 0.125, 0.875, 0.2214], ["Ge", 0.375, 0.625, 0.2214], ["Ge", 0.625, 0.375, 0.2214], ["Ge", 0.875, 0.125, 0.2214], ["Ge", 0.625, 0.875, 0.2214], ["Ge", 0.875, 0.625, 0.2214], ["Ge", 0.0, 0.25, 0.1772], ["Ge", 0.25, 0.0, 0.1772], ["Ge", 0.0, 0.75, 0.1772], ["Ge", 0.25, 0.5, 0.1772], ["Ge", 0.5, 0.25, 0.1772], ["Ge", 0.75, 0.0, 0.1772], ["Ge", 0.5, 0.75, 0.1772], ["Ge", 0.75, 0.5, 0.1772], ["Ge", 0.125, 0.125, 0.1329], ["Ge", 0.375, 0.375, 0.1329], ["Ge", 0.125, 0.625, 0.1329], ["Ge", 0.375, 0.875, 0.1329], ["Ge", 0.625, 0.125, 0.1329], ["Ge", 0.875, 0.375, 0.1329], ["Ge", 0.625, 0.625, 0.1329], ["Ge", 0.875, 0.875, 0.1329], ["Ge", 0.9901, 0.0072, 0.0881], ["Ge", 0.2517, 0.2525, 0.0894], ["Ge", 0.9968, 0.5003, 0.0865], ["Ge", 0.2479, 0.7525, 0.0902], ["Ge", 0.4977, 0.0059, 0.0862], ["Ge", 0.7449, 0.2574, 0.0867], ["Ge", 0.4948, 0.5023, 0.0877], ["Ge", 0.7526, 0.7567, 0.0872], ["Ge", 0.1306, 0.3763, 0.0436], ["Ge", 0.3514, 0.1146, 0.042], ["Ge", 0.1093, 0.8678, 0.0497], ["Ge", 0.3777, 0.6418, 0.0448], ["Ge", 0.6118, 0.3743, 0.041], ["Ge", 0.8713, 0.1383, 0.0399], ["Ge", 0.6378, 0.8926, 0.0416], ["Ge", 0.8682, 0.6256, 0.0413], ["Ge", 0.0433, 0.2164, 0.9984], ["Ge", 0.2118, 0.976, 0.9966], ["Ge", 0.0098, 0.7395, 0.9989], ["Ge", 0.2549, 0.5159, 0.0014], ["Ge", 0.455, 0.2662, 0.9987], ["Ge", 0.7352, 0.047, 0.9891], ["Ge", 0.5279, 0.75, 0.0025], ["Ge", 0.7155, 0.5252, 0.0007], ["Al", 0.63, 0.1749, 0.6755], ["O", 0.6902, 0.6414, 0.8013], ["Al", 0.2868, 0.9236, 0.7845], ["O", 0.0476, 0.0518, 0.8077], ["Al", 0.5349, 0.2751, 0.8025], ["O", 0.1628, 0.7859, 0.5519], ["O", 0.2965, 0.2876, 0.5499], ["O", 0.6847, 0.2426, 0.8101], ["Al", 0.1623, 0.6263, 0.5294], ["O", 0.1378, 0.0861, 0.661], ["O", 0.071, 0.0472, 0.9785], ["O", 0.846, 0.4367, 0.8247], ["O", 0.0988, 0.2835, 0.9541], ["O", 0.7179, 0.1991, 0.4819], ["O", 0.9066, 0.8271, 0.7484], ["O", 0.8065, 0.0498, 0.7743], ["O", 0.4784, 0.4011, 0.592], ["O", 0.7458, 0.666, 0.4913], ["O", 0.6752, 0.518, 0.8697], ["O", 0.6501, 0.05, 0.8691], ["Al", 0.3886, 0.4224, 0.9311], ["Al", 0.1761, 0.5423, 0.7598], ["Al", 0.2067, 0.1603, 0.5362], ["O", 0.032, 0.1118, 0.9002], ["Al", 0.9796, 0.9869, 0.9347], ["O", 0.4196, 0.7075, 0.6119], ["O", 0.3156, 0.7745, 0.692], ["Al", 0.5303, 0.4189, 0.6452], ["O", 0.016, 0.2978, 0.6606], ["O", 0.5194, 0.0305, 0.4885], ["O", 0.1889, 0.9339, 0.7371], ["O", 0.7861, 0.9279, 0.6875], ["O", 0.8445, 0.1253, 0.8512], ["Al", 0.9291, 0.4214, 0.773], ["O", 0.575, 0.4841, 0.4875], ["O", 0.8732, 0.8036, 0.5439], ["O", 0.919, 0.5842, 0.7798], ["O", 0.1739, 0.1856, 0.7415], ["O", 0.4595, 0.2146, 0.7603], ["Al", 0.6401, 0.5798, 0.5219], ["Al", 0.1307, 0.2418, 0.6292], ["Al", 0.1643, 0.7948, 0.706], ["O", 0.5145, 0.2726, 0.6656], ["O", 0.3967, 0.1398, 0.6041], ["Ge", 0.8834, 0.8051, 0.6933], ["Al", 0.8754, 0.6329, 0.5268], ["O", 0.1319, 0.1392, 0.5864], ["O", 0.5111, 0.6889, 0.7588], ["O", 0.5758, 0.0358, 0.7963], ["O", 0.383, 0.35, 0.4639], ["O", 0.2655, 0.2954, 0.6573], ["Al", 0.9791, 0.044, 0.8546], ["Ge", 0.0177, 0.7982, 0.569], ["O", 0.6261, 0.8158, 0.5378], ["Al", 0.3146, 0.1833, 0.8335], ["Al", 0.2738, 0.4509, 0.6756], ["Ge", 0.21, 0.0721, 0.709], ["Ge", 0.7432, 0.8822, 0.5612], ["O", 0.7677, 0.5375, 0.5546], ["O", 0.0062, 0.6409, 0.5631], ["Al", 0.4528, 0.7951, 0.7223], ["O", 0.1177, 0.6407, 0.9786], ["O", 0.6134, 0.064, 0.7131], ["Al", 0.0326, 0.4481, 0.6395], ["O", 0.2009, 0.563, 0.8161], ["O", 0.2534, 0.1865, 0.8849], ["Al", 0.2124, 0.322, 0.7584], ["O", 0.6584, 0.4979, 0.7225], ["O", 0.5327, 0.438, 0.8052], ["O", 0.5347, 0.4432, 0.9147], ["O", 0.6458, 0.138, 0.9572], ["O", 0.1418, 0.4791, 0.5118], ["O", 0.4653, 0.1976, 0.8461], ["O", 0.3785, 0.4068, 0.9895], ["Al", 0.3813, 0.191, 0.6556], ["O", 0.278, 0.7975, 0.8192], ["Al", 0.7123, 0.0854, 0.8168], ["O", 0.4213, 0.2546, 0.9417], ["O", 0.75, 0.2866, 0.892], ["O", 0.2815, 0.449, 0.7329], ["Al", 0.1627, 0.703, 0.8384], ["Al", 0.9514, 0.1233, 0.7749], ["O", 0.2378, 0.839, 0.9639], ["O", 0.9707, 0.6052, 0.4844], ["Al", 0.1418, 0.999, 0.614], ["O", 0.3839, 0.8508, 0.543], ["O", 0.7611, 0.2911, 0.5946], ["Ge", 0.983, 0.7188, 0.7732], ["O", 0.3101, 0.0354, 0.9564], ["O", 0.4044, 0.5056, 0.654], ["O", 0.8855, 0.4874, 0.6363], ["O", 0.017, 0.9183, 0.6013], ["Al", 0.7793, 0.5165, 0.6865], ["O", 0.3334, 0.7636, 0.9032], ["O", 0.1279, 0.6861, 0.7456], ["O", 0.5273, 0.8446, 0.678], ["O", 0.9714, 0.818, 0.9502], ["Al", 0.394, 0.8291, 0.6428], ["O", 0.1401, 0.5194, 0.6684], ["Al", 0.4952, 0.0655, 0.75], ["Al", 0.8158, 0.2835, 0.8369], ["Al", 0.1127, 0.2438, 0.9019], ["O", 0.1021, 0.3696, 0.8721], ["O", 0.3615, 0.0845, 0.6955], ["Al", 0.7739, 0.4427, 0.6007], ["O", 0.6177, 0.636, 0.9812], ["O", 0.1002, 0.9367, 0.4927], ["O", 0.8777, 0.4093, 0.7192], ["O", 0.4909, 0.8419, 0.9613], ["O", 0.0861, 0.4176, 0.7647], ["O", 0.2889, 0.5507, 0.9458], ["Al", 0.6886, 0.4188, 0.913], ["Al", 0.4979, 0.7733, 0.5664], ["O", 0.2283, 0.7142, 0.4874], ["O", 0.3413, 0.8838, 0.4588], ["O", 0.3221, 0.0422, 0.8141], ["O", 0.4761, 0.6427, 0.8432], ["Al", 0.2214, 0.4268, 0.8467], ["O", 0.7316, 0.0394, 0.5494], ["Al", 0.2485, 0.8763, 0.5128], ["O", 0.1757, 0.2014, 0.4852], ["O", 0.863, 0.6721, 0.8716], ["Al", 0.6326, 0.9255, 0.6452], ["O", 0.2769, 0.0261, 0.5387], ["O", 0.6489, 0.0838, 0.6315], ["O", 0.8725, 0.8675, 0.4597], ["Al", 0.3691, 0.8939, 0.9349], ["O", 0.5229, 0.6177, 0.5551], ["O", 0.5141, 0.8559, 0.8369], ["Al", 0.4395, 0.2635, 0.5702], ["Al", 0.693, 0.1603, 0.5857], ["O", 0.8202, 0.669, 0.6887], ["Al", 0.4121, 0.5609, 0.5925], ["Al", 0.971, 0.7624, 0.8932], ["Al", 0.5659, 0.7331, 0.8095], ["O", 0.4184, 0.9175, 0.7536], ["O", 0.5681, 0.1926, 0.5519], ["O", 0.3542, 0.4453, 0.8749], ["O", 0.2801, 0.9275, 0.6208], ["O", 0.6714, 0.4761, 0.6423], ["O", 0.92, 0.2685, 0.7914], ["O", 0.2731, 0.5516, 0.5686], ["O", 0.503, 0.913, 0.6061], ["Al", 0.3645, 0.129, 0.9174], ["O", 0.739, 0.856, 0.614], ["O", 0.0347, 0.8129, 0.6783], ["Al", 0.3967, 0.7709, 0.8558], ["O", 0.7689, 0.2066, 0.6909], ["O", 0.112, 0.3764, 0.5975], ["O", 0.117, 0.6986, 0.8916], ["Al", 0.5068, 0.0224, 0.8471], ["O", 0.7703, 0.4592, 0.9556], ["Al", 0.2163, 0.6954, 0.9368], ["Al", 0.5077, 0.4963, 0.86], ["Al", 0.2046, 0.4163, 0.5548], ["Ge", 0.7908, 0.5758, 0.8392], ["Al", 0.909, 0.2665, 0.6977], ["Al", 0.7867, 0.0597, 0.7192], ["Al", 0.5932, 0.5426, 0.7662], ["Al", 0.3793, 0.981, 0.5783], ["O", 0.9647, 0.9133, 0.8832], ["O", 0.4204, 0.998, 0.8937], ["O", 0.8718, 0.3822, 0.4633], ["O", 0.2632, 0.3137, 0.8097], ["O", 0.9451, 0.1255, 0.7204], ["O", 0.0363, 0.7681, 0.8201], ["Al", 0.6303, 0.1097, 0.5098], ["O", 0.8307, 0.0364, 0.9414], ["Al", 0.7299, 0.1306, 0.907]]}, "definitions": "The barrier for holes is the channel's valence edge less the insulator's, and that for electrons is the insulator's conduction edge less the channel's. By our own rule, the glass's valence edge passes over one filled level for every 20 anions, which in oxides usually puts it 0.2 to 0.7 eV under the highest, and with nitrogen can put it further. Its conduction edge passes over up to as many empty levels that are spread over fewer than ten atoms.", "run_times": ["r²SCAN and HSE06 on the channel's crystal in our DFT code (8 atoms): 44 s on 16 vCPUs (Intel Xeon).", "melt, quench and vibrations of the glass with PET-MAD, 6 runs (125 atoms): 2,701 to 3,593 s each on 4 vCPUs (AMD EPYC).", "r²SCAN relaxation of the glass in our DFT code, 6 runs (125 atoms): 142 to 636 s each on 16 vCPUs (AMD EPYC, Intel Xeon).", "levels of the glass in our DFT code, once with HSE06 and twice with dielectric-dependent PBE0, 6 runs (125 atoms): 190 to 408 s each on 16 vCPUs (AMD EPYC, Intel Xeon).", "melt and quench of the insulator on the channel with PET-MAD, 10 runs (257 atoms): 983 to 1,612 s each on 16 vCPUs (AMD EPYC).", "r²SCAN relaxation of the stack in our DFT code, 10 runs (257 atoms): 194 to 451 s each on 16 vCPUs (AMD EPYC, Intel Xeon)."]}